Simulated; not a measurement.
{"step": "Co(acac)3* → Co(acac)2* + acac*", "abbreviations": {"acac": "acetylacetonate, C5H7O2"}, "face": "CoAl(110)", "about": "Part of a network of reactions for the thermal atomic layer deposition of CoAl on itself. The slab was cut from the crystal at rev-vdW-DF2's lattice (a = 2.839 Å), and is 6.2 Å thick, with its lowest 50% of atoms held and Al and Co outermost. It's the face that NiAl and RhAl have lowest in rev-vdW-DF2, and its surface energy is 5% above that of CoAl's own lowest, (210), at the middle of the film's range of chemical potentials. In rev-vdW-DF2's tests of this slab with Cl, CO and an adatom, a finer k-mesh than the energies' moved an energy of adsorption by up to 0.02 eV (0.8%), a wider cell (where the site was the same) by 0.006 eV (0.3%), and more held layers by 0.04 eV (1.9%), where the percentages are of those energies' mean size. The clean slab has no moment in rev-vdW-DF2, but r²SCAN+rVV10 has a magnetic state that is 41 meV an atom lower, which isn't used.", "method": "Plane-wave PAW DFT in our DFT code. rev-vdW-DF2 made the structures and vibrations, from starts that learned potentials proposed, and r²SCAN+rVV10, optB88-vdW and RPBE are single points on those structures. optB88-vdW is close kin to rev-vdW-DF2, so their agreement shows little, and RPBE has no dispersion, so it binds large fragments too weakly. A star marks what is adsorbed. Each fragment is alone in its cell on a clean face, where a film that grows is crowded and rough. Energies are electronic, with no zero-point energy unless they say so. The slab is Al56Co56, with its lowest 56 atoms held, in a cell of 1.60 nm² by 27.5 Å, with a dipole correction. Its k-mesh is 2×2 shifted for structures and 2×2 shifted for energies, which are extrapolated from a Gaussian smearing of 0.2 eV. Each energy had a search for lower electronic states. rev-vdW-DF2's also tested for a magnet, and the other methods have spin only where it found one. Wavenumbers are with the slab held still, so by the reduced mass the stretch of a bond to one of its atoms is too low, by up to about half where that atom is much the lighter. Reactants and products are each at their lowest found, and apart, from runs that aren't among those timed here. For a metal complex that any cycle doses, a whole silane, H2, O2, O3 and N2O, that is only among the forms in which it lands from the gas. Free molecules and solids were relaxed in rev-vdW-DF2 too, in cells and meshes of their own, and each method has one cutoff for them and the slab. Atoms count as bonded within 1.22 times the sum of their covalent radii plus 0.1 Å, and hollows of different stacking aren't told apart.", "search": "The learned potential PET-MAD began 32 scans, and refined the lowest, which it also tried at 24 other places. Another learned potential climbed from 32 copies of the lowest tops. DFT tried 2 of the lowest paths, and a lower one may exist. Moves between sites and conformers are taken to be faster than the step. One calculator jumped between all these structures, which is the likely cause of any warning on its trajectory's energy.", "known_errors": ["Against 15 barriers of small molecules on Ru, Rh, Ir and NiAl, derived from measurements (three are those of functionals that match molecular beams, one of them RPBE), the mean absolute error was 0.41 eV (46% of the mean size) in rev-vdW-DF2, 0.50 (55%) in r²SCAN+rVV10, 0.35 (39%) in optB88-vdW and 0.16 (18%) in RPBE. On average rev-vdW-DF2 put the 7 from the gas 0.56 eV (77%) too low, the 5 splittings on the surface 0.29 eV (31%) too low and the 3 recombinations 0.28 eV (22%) too high. In rev-vdW-DF2, 29 differences between them of over 0.2 eV (0.87 on average) were 58% off, and 86% had the right sign. So rev-vdW-DF2 missed our pass mark (0.2 eV and 25%, with differences under 50% off and 85% right in sign). RPBE met it. Trends between faces are barely tested. No measured case had a halogen, a precursor or a large ligand, or was on Mo or a silicide.", "In all 26 whole reactions that were checked against tabulated enthalpies (of metal halides, carbonyls and RuO₄), all four methods put the way from the gaseous precursor to the film too far uphill, by a mean 1.6 to 1.9 eV a molecule (47% to 57% of the mean size). Their spread doesn't show this error, and how it's shared among the steps is unknown.", "A random 162 steps were searched again on PET-MAD alone, about three times as hard and from another seed. In rev-vdW-DF2 its top was over 0.1 eV lower (about 14% of a typical barrier) in 24, and that much higher in 11. Only 10 of the lower ones were converged saddles that lead to the products, and those were at most 0.5 eV lower.", "As a test of the program alone, VASP made r²SCAN+rVV10 single points on the same structures for 1099 steps of smaller fragments without spin. Its barriers differed from our DFT code's by a mean 0.004 eV (0.6% of their mean size), and by at most 0.03."], "outcome": "The top is a saddle that was converged on DFT's forces, with a negative curvature along its mode. DFT relaxations from its two sides gave the structures before and after it. Those could stop at 0.05 eV/Å, so either may be a shelf and no true minimum. It's the highest point of a path of several stages, not all of which DFT followed.", "top_above_the_reactants_eV": {"rev-vdW-DF2": 0.36, "optB88-vdW": 0.32, "RPBE": 0.06}, "top_above_the_free_molecule_eV": {"rev-vdW-DF2": -1.89, "optB88-vdW": -1.89, "RPBE": 1.47, "signs": "differ, but only by RPBE's"}, "reaction_energy_eV": {"rev-vdW-DF2": -2.08, "r²SCAN+rVV10": -2.05, "optB88-vdW": -1.8, "RPBE": -1.2, "range": "0.88 eV, 49% of their mean size (0.28 eV without RPBE)", "signs": "agree"}, "rates": {"about": "By transition-state theory, at kT/h over the highest in free energy of the top and the two sides, with no tunnelling, diffusion or count of equivalent paths. Where two fragments meet, a constant is per site, and is to be multiplied by both coverages. The adsorbate's atoms vibrate harmonically on a rigid slab, with imaginary modes and those under 50 cm⁻¹ raised to that, which understates the entropy of what is loosely bound.", "°C": [200, 300, 400], "forward": {"rev-vdW-DF2_zero_point_change_to_the_top_eV": -0.06, "rev-vdW-DF2_prefactor_over_the_top_at_300_°C_per_s": "2.7e+13", "log10_rate_constant_per_s": {"rev-vdW-DF2": [10.1, 10.7, 11.2], "r²SCAN+rVV10": [6.8, 8.0, 8.9], "optB88-vdW": [10.6, 11.1, 11.5], "RPBE": [13.0, 13.1, 13.1], "range": [6.2, 5.1, 4.2], "range_without_RPBE": [3.8, 3.1, 2.6]}}, "backward": {"rev-vdW-DF2_zero_point_change_to_the_top_eV": 0.03, "rev-vdW-DF2_prefactor_over_the_top_at_300_°C_per_s": "8.5e+15", "log10_rate_constant_per_s": {"rev-vdW-DF2": [-10.6, -5.9, -2.6], "r²SCAN+rVV10": [-13.5, -8.3, -4.6], "optB88-vdW": [-7.1, -3.0, -0.1], "RPBE": [1.7, 4.2, 6.0], "range": [15.2, 12.5, 10.6], "range_without_RPBE": [6.4, 5.3, 4.5]}}, "from_the_gas": {"about": "Of an ideal gas that is trapped at every collision, and then either leaves or takes this step, on 15 sites a nm².", "collisions_per_site_and_s_at_10_Pa": [4300.0, 3900.0, 3600.0], "log10_chance_per_collision": {"rev-vdW-DF2": [0.0, 0.0, 0.0], "r²SCAN+rVV10": [0.0, 0.0, 0.0], "optB88-vdW": [0.0, 0.0, 0.0], "RPBE": [-24.2, -21.6, -19.7], "range": [24.2, 21.6, 19.7], "range_without_RPBE": [0.0, 0.0, 0.0]}}}, "in_rev-vdW-DF2": {"apart": {"Co(acac)3*": "C to 1 Co (×5); O to 1 Al; O to 1 Co; O to 1 Al and 1 Co", "Co(acac)2*": "Co to 2 Al and 2 Co; C to 1 Co (×4); O to 1 Co (×2); C to 1 Al and 1 Co; O to 1 Al; C to 1 Al; O to 2 Al and 1 Co", "acac*": "C to 1 Co (×2); O to 1 Al and 1 Co (×2); C to 1 Al and 1 Co"}, "along_the_path": {"before": {"eV_against_the_top_on_the_structures_mesh": -0.36, "parting_Co1–O15_Å": 1.93, "bonded": "C to 1 Co (×5); O to 1 Al; O to 1 Co; O to 1 Al and 1 Co"}, "top": {"eV_against_the_top_on_the_structures_mesh": 0.0, "parting_Co1–O15_Å": 2.11, "bonded": "C to 1 Co (×5); O to 1 Al; O to 1 Co; O to 1 Al and 1 Co"}, "after": {"eV_against_the_top_on_the_structures_mesh": -0.35, "parting_Co1–O15_Å": 2.24, "bonded": "C to 1 Co (×5); O to 2 Al; O to 1 Al and 1 Co (×2)"}}, "at_the_top": {"bonds_to_the_slab_Å": {"C6–Co(s)": [2.09], "O7–Al(s)": [1.84], "C8–Co(s)": [2.07], "C10–Co(s)": [2.1], "O15–Co(s)": [1.96], "C34–Co(s)": [1.99], "O35–Co(s)": [2.05], "O35–Al(s)": [2.07], "C36–Co(s)": [2.13]}, "own_bonds_Å": {"C2–C6": 1.52, "C6–O7": 1.4, "C6–C8": 1.45, "C8–C10": 1.48, "C10–C11": 1.51, "Co1–O15": 2.11, "C10–O15": 1.34, "C16–C20": 1.5, "Co1–O21": 1.86, "C20–O21": 1.29, "C20–C22": 1.4, "C22–C24": 1.4, "C24–C25": 1.51, "Co1–O29": 1.85, "C24–O29": 1.28, "C30–C34": 1.52, "Co1–O35": 1.9, "C34–O35": 1.45, "C34–C36": 1.46, "C36–C38": 1.47, "C38–C39": 1.5, "Co1–O43": 1.96, "C38–O43": 1.26}, "bader_charge_e": -2.24, "bader_charges_e": {"Co1": 1.23, "C2": 0.01, "C6": 0.34, "O7": -1.25, "C8": -0.17, "C10": 0.48, "C11": 0.01, "O15": -1.14, "C16": 0.01, "C20": 0.73, "O21": -1.08, "C22": -0.05, "C24": 0.73, "C25": 0.02, "O29": -1.08, "C30": 0.0, "C34": 0.23, "O35": -1.15, "C36": -0.25, "C38": 0.8, "C39": -0.01, "O43": -1.09}, "work_function_eV": {"clean": 5.01, "with_it": 3.74}, "d_band_centre_of_the_bonded_atoms_when_clean_eV": -0.72, "moment_of_the_cell_μB": 1.13, "largest_move_of_a_slab_atom_Å": 0.19, "wavenumbers_cm-1": "98i 32 51 57 65 76 78 88 95 105 111 121 123 136 158 172 174 185 194 209 214 230 233 243 247 255 257 267 269 283 285 306 328 345 362 383 394 420 423 425 451 467 479 519 526 528 552 578 597 622 638 648 659 672 769 772 777 783 825 884 887 933 934 938 940 984 988 994 999 1000 1006 1012 1013 1016 1017 1056 1075 1150 1156 1172 1187 1214 1261 1272 1324 1335 1341 1342 1347 1348 1349 1374 1381 1403 1404 1405 1406 1413 1417 1419 1422 1426 1427 1435 1440 1479 1508 1515 2906 2917 2918 2918 2930 2946 2960 2978 2986 2989 2992 2993 3005 3006 3007 3010 3013 3036 3044 3049 3110", "structure_Å": "Co1 0.00 0.00 3.07; C2 4.22 1.47 2.75; H3 3.78 1.41 3.76; H4 4.26 2.54 2.48; H5 5.25 1.09 2.77; C6 3.35 0.68 1.79; O7 2.10 1.27 1.60; C8 3.45 -0.77 1.88; H9 4.32 -1.13 2.45; C10 2.31 -1.70 1.91; C11 2.39 -2.87 2.85; H12 2.34 -2.48 3.88; H13 1.53 -3.55 2.70; H14 3.32 -3.44 2.72; O15 1.08 -1.19 1.71; C16 0.75 3.92 4.22; H17 1.25 4.39 5.07; H18 -0.28 4.30 4.12; H19 1.28 4.20 3.29; C20 0.74 2.42 4.31; O21 0.03 1.83 3.41; C22 1.48 1.75 5.29; H23 2.02 2.34 6.02; C24 1.59 0.35 5.35; C25 2.43 -0.30 6.42; H26 3.32 -0.76 5.95; H27 2.76 0.42 7.18; H28 1.87 -1.11 6.90; O29 1.04 -0.47 4.53; C30 -2.83 1.57 2.70; H31 -3.92 1.69 2.71; H32 -2.37 2.54 2.44; H33 -2.49 1.31 3.72; C34 -2.45 0.47 1.73; O35 -1.03 0.33 1.50; C36 -3.05 -0.84 1.99; H37 -4.11 -0.84 2.26; C38 -2.31 -1.78 2.84; C39 -3.01 -3.02 3.33; H40 -4.09 -3.00 3.14; H41 -2.59 -3.90 2.81; H42 -2.81 -3.15 4.41; O43 -1.16 -1.56 3.30; Co(s) 3.93 -0.16 -0.04; Al(s) 1.52 0.73 -0.07; Co(s) 1.59 -1.85 -0.07; Co(s) -3.16 -0.14 -0.02; Al(s) -0.77 -1.03 -0.04; Co(s) -0.87 1.50 -0.17"}}, "notes": ["Co(acac)3* is taken as it lands from the gas, with no full bond from its Co to the slab. A form with one may be much lower, and may be the one in which it lands on another face.", "Whatever has over nine atoms other than H is in a wider cell than the rest. Each energy is taken against its own cell's clean slab.", "In RPBE the reactant lies above the free molecule at this structure, so that method's rates here mean little."], "doubts": ["Some of these results are doubtful; see the notes after them."], "notes_on_the_results": {"doubts": ["Co(acac)2* has a moment, but r²SCAN+rVV10 would make the whole slab a magnet. So that method ran without spin, and its energy includes rev-vdW-DF2's change with spin, of -0.01 eV.", "Co(acac)2* had the program's warning on its electronic state: unconfirmed state.", "The top has a moment, but r²SCAN+rVV10 would make the whole slab a magnet. So that method ran without spin, and its energy includes rev-vdW-DF2's change with spin, of -0.30 eV."]}, "run_times": ["a search for a fragment's poses with the learned potential PET-MAD (155 atoms): 3,262 s on 16 vCPUs (AMD EPYC).", "a search for a step's saddles with the learned potential PET-MAD (155 atoms): 4,162 s on 16 vCPUs (AMD EPYC).", "rev-vdW-DF2 search for a saddle and its ends in our DFT code, with the learned potential PET-MAD choosing the steps (155 atoms): 3,781 s on 16 vCPUs (AMD EPYC).", "rev-vdW-DF2 relaxation of a slab in our DFT code (112 atoms): 90 s on 16 vCPUs (AMD EPYC).", "rev-vdW-DF2 single point on a slab in our DFT code, with a search for lower electronic states, 4 runs (112 to 155 atoms): 52 to 1,877 s each on 16 vCPUs (AMD EPYC).", "r²SCAN+rVV10 single point on a slab in our DFT code, with a search for lower electronic states, 2 runs (112 to 155 atoms): 216 to 224 s each on 16 vCPUs (AMD EPYC).", "optB88-vdW single point on a slab in our DFT code, with a search for lower electronic states, 2 runs (112 to 155 atoms): 51 to 2,621 s each on 16 vCPUs (AMD EPYC, Intel Xeon).", "RPBE single point on a slab in our DFT code, with a search for lower electronic states, 2 runs (112 to 155 atoms): 48 to 2,923 s each on 16 vCPUs (AMD EPYC, Intel Xeon).", "searches for saddles and their ends with a learned potential, and not DFT (155 atoms): 36 s on one shared H100.", "rev-vdW-DF2 force constants of an adsorbate by finite differences in our DFT code, 8 runs (155 atoms): 1,695 to 3,235 s each on 16 vCPUs (AMD EPYC)."]}